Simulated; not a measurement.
{"formula": "MnAlGe", "space_group": "Amm2", "property": "orbital make-up of the electronic states", "method": {"name": "r²SCAN, with Löwdin's projections of the states", "program": "our DFT code", "known_error": "In our tests on 61 crystals, our DFT code and VASP agreed within 0.05 eV on a centre and 1 point on a share nine times in ten, but another choice of orbitals often changes a share by 10 to 60% of itself, and typically moves a centre by 0.1 eV, or by 0.3 for an early metal's d and 0.7 for a metal's p."}, "notes": ["Our DFT code projects the states on free atoms' orbitals, made orthogonal by Löwdin's method, and our own script averages over energy, so counts and shares are approximate.", "A shell's centre is the mean energy of the middle 80% of its filled states, over all its element's atoms, and its marks are the means around their 10% and 90% points. Its count includes its share of the bonds, so a formally empty shell has one too.", "Energies are from the Fermi level, and states are counted down to −12 eV, or −17 for Al 3p, Ge 4s and Ge 4p. A shell may have gaps between its marks, so its centre is a mean and needn't be a level. Weight in a distant band can pull a mark far out, and the centre too.", "Densities of states are of both spins, and are converged to about 5%, except beside narrow peaks and in dips. Those at the Fermi level are averaged over about 0.1 eV, so beside a steep edge they take in its tail.", "The rest of the states lies in shells that aren't named, such as most elements' outer s, or in no orbital, as between the atoms. Most metals' empty p shells aren't projected on, so their neighbours' counts and shares take in part of that weight.", "The remaining notes are on the crystal's structure and ground state.", "r²SCAN can give a metal moments that are too large, or that the real one lacks, and can choose the wrong order."], "caution": "The crystal's structure or ground state is in some doubt; see the notes after the results.", "structure": {"cell": {"a": 4.275, "b": 5.292, "c": 8.549}, "sites": [["Mn", "4d", 0, 0.2456, 0], ["Al", "2a", 0, 0, 0.2545], ["Al", "2b", 0.5, 0, 0.4899], ["Ge", "2a", 0, 0, 0.7465], ["Ge", "2b", 0.5, 0, 0.0212]], "relaxed_in": "r²SCAN", "starting_structure": "a calculated one from the Alexandria database"}, "values": {"filled_shells": {"Mn 3d": {"electrons_per_atom": 6.0, "centre_eV": -2.52, "lower_mark_eV": -4.7, "upper_mark_eV": -0.7}, "Al 3p": {"electrons_per_atom": 2.1, "centre_eV": -4.32, "lower_mark_eV": -10.0, "upper_mark_eV": -1.1}, "Ge 4s": {"electrons_per_atom": 1.4, "centre_eV": -9.39, "lower_mark_eV": -11.4, "upper_mark_eV": -4.8}, "Ge 4p": {"electrons_per_atom": 2.8, "centre_eV": -3.96, "lower_mark_eV": -7.2, "upper_mark_eV": -1.1}}, "states_at_the_fermi_level_per_eV_per_atom": 0.26, "mean_states_per_eV_per_atom_in_ranges_from_the_fermi_level": {"−1.5 to 0 eV": 0.51, "−0.3 to 0 eV": 0.32, "0 to 0.3 eV": 0.29, "0 to 1.5 eV": 0.55}, "shares_at_the_fermi_level_percent": {"Mn 3d": 39, "Ge 4p": 29, "Al 3p": 18, "Ge 4s": 7, "the rest": 7}, "states_at_the_fermi_level_per_eV_per_atom_of_its_element": {"Mn 3d": 0.3, "Al 3p": 0.14, "Ge 4s": 0.051, "Ge 4p": 0.23}}, "ground_state": {"method": "r²SCAN", "program": "our DFT code", "energy_above_hull_meV_per_atom": 132, "magnetic_order": "antiferromagnetic"}, "notes_on_the_results": {"notes": ["Within 1.5 eV of the Fermi level the density of states, per eV and atom and averaged over about 0.1 eV, is highest (0.77) at the upper end of that range. Within 1.5 eV of the Fermi level it is lowest (0.26) at +0.05 eV.", "The remaining notes are on the crystal's structure and ground state.", "Another structure of this formula, a measured one (COD 9008318) in space group P4/nmm, lies 112 meV per atom below the crystal."]}, "run_times": {"this_property": ["Our DFT code, r²SCAN single point with density of states (12 atoms, 8×8×8 k-mesh, 15×15×15 k-mesh for the density of states, spin-polarised): 2.2 min on 16 vCPUs (Intel Xeon)."]}}